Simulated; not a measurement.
{"series": "A molecule breaks one of a surface atom's bonds (the etchant: H₂O; the surface: Si₀.₅Ge₀.₅(100), with OH on each dimer's Si and H on its Ge, on alternate sides of the row; the site: 4; the bond: to *Ge (a back bond); the atom's end groups: (OH); the atom's bonds to the solid: 3)", "what_changes": "the proton's relay", "about": "These values are gathered from the members' own records, and the series may have further members that aren't given here. A pair of members is compared in the methods that have both. The methods disagree on it if two put it in opposite orders, each by more than any stated margin, and it's otherwise too close to tell if one is within that margin. Signs are counted likewise. A percentage is null where the mean size is within the margin. Agreement between methods doesn't show that they're right.", "quantities": [{"quantity": "the barrier from the lowest earlier minimum on the surface to the saddle, in eV", "methods_and_checks": ["Plane-wave PAW DFT on slabs in VASP 6.6.1, with no zero-point terms. A learned potential proposed the structures, r²SCAN+rVV10 converged them, and any other method is a single point on those. Where 17 saddles from the same search were set against experiments, mostly for small molecules on silicon and metals, r²SCAN+rVV10's energy from the gas was off by 0.38 eV on average (70% of their mean size), and too low in 16. Against seven measured activation energies of eliminations from silanes, halodisilanes and germanes in the gas, r²SCAN+rVV10 with zero-point terms was off by 0.18 eV on average (8%), and missed our mark on the changes between like reactions (0.28 eV off, or about 100% of their mean size). On those molecules ωB97M-V (7%) and CCSD(T) (5%) met our marks. The highest step of one atom's removal didn't predict the measured activation energies of eight whole etches of Si and SiO₂, and missed our mark. Three of those, all by halogens or their atoms, had a stage for which no path to a stable product was found, and the other five were off by 0.8 eV on average (about 80%). These checks, and any counts of repeated searches, are from calculations in our DFT code, another code. The quickest 26 of 28 steps that were searched afresh in both codes had the same sort of outcome, though in one a search found only a part of the path. Their r²SCAN+rVV10 barriers and other energies differed by a mean 0.018 eV (under 2%), and by at most 0.05 eV but for two reaction energies (0.13 and 0.28 eV), whose searches probably found different products. The other 2 weren't compared. RPBE has no dispersion term, so can put a state that dispersion binds, as it does a large adsorbed molecule, far too high. The methods' agreement is therefore also counted without it. A value “on a cluster” is a hybrid's on the slab, corrected to the named method on a cluster that is cut from it, and so isn't independent of that hybrid's."], "members": [{"member": "H₂O", "note": "Its own record lists a doubt.", "r²SCAN+rVV10": 1.58, "HSE06-D3(BJ)": 1.76, "rev-vdW-DF2": 1.51, "RPBE": 1.84, "ωB97M-V on a cluster": 1.75}, {"member": "none", "note": "Its own record lists a doubt.", "r²SCAN+rVV10": 1.48, "HSE06-D3(BJ)": 1.54, "rev-vdW-DF2": 1.4, "RPBE": 1.53, "ωB97M-V on a cluster": 1.54}], "agreement": {"margin": 0.03, "all methods but RPBE and ωB97M-V on a cluster": {"on_each_member's_sign": {"agree": 2, "disagree": 0}, "on_each_pair's_order": {"agree": 1, "disagree": 0}}, "all methods": {"on_each_member's_sign": {"agree": 2, "disagree": 0}, "on_each_pair's_order": {"agree": 1, "disagree": 0}}, "HSE06-D3(BJ) against r²SCAN+rVV10": {"on_each_member's_sign": {"agree": 2, "disagree": 0}, "on_each_pair's_order": {"agree": 1, "disagree": 0}, "mean_difference": 0.12, "mean_absolute_difference_as_percent_of_the_mean_size": 7.8, "mean_absolute_difference_in_changes_between_members_as_percent_of_their_mean_size": 120.0}, "rev-vdW-DF2 against r²SCAN+rVV10": {"on_each_member's_sign": {"agree": 2, "disagree": 0}, "on_each_pair's_order": {"agree": 1, "disagree": 0}, "mean_difference": -0.075, "mean_absolute_difference_as_percent_of_the_mean_size": 4.9, "mean_absolute_difference_in_changes_between_members_as_percent_of_their_mean_size": 10.0}, "RPBE against r²SCAN+rVV10": {"on_each_member's_sign": {"agree": 2, "disagree": 0}, "on_each_pair's_order": {"agree": 1, "disagree": 0}, "mean_difference": 0.155, "mean_absolute_difference_as_percent_of_the_mean_size": 10.1, "mean_absolute_difference_in_changes_between_members_as_percent_of_their_mean_size": 210.0}, "ωB97M-V on a cluster against r²SCAN+rVV10": {"on_each_member's_sign": {"agree": 2, "disagree": 0}, "on_each_pair's_order": {"agree": 1, "disagree": 0}, "mean_difference": 0.115, "mean_absolute_difference_as_percent_of_the_mean_size": 7.5, "mean_absolute_difference_in_changes_between_members_as_percent_of_their_mean_size": 110.0}}}, {"quantity": "the largest rise on the whole way from the reactants to the products, any desorption included, in eV", "methods_and_checks": ["Plane-wave PAW DFT on slabs in VASP 6.6.1, with no zero-point terms. A learned potential proposed the structures, r²SCAN+rVV10 converged them, and any other method is a single point on those. Where 17 saddles from the same search were set against experiments, mostly for small molecules on silicon and metals, r²SCAN+rVV10's energy from the gas was off by 0.38 eV on average (70% of their mean size), and too low in 16. Against seven measured activation energies of eliminations from silanes, halodisilanes and germanes in the gas, r²SCAN+rVV10 with zero-point terms was off by 0.18 eV on average (8%), and missed our mark on the changes between like reactions (0.28 eV off, or about 100% of their mean size). On those molecules ωB97M-V (7%) and CCSD(T) (5%) met our marks. The highest step of one atom's removal didn't predict the measured activation energies of eight whole etches of Si and SiO₂, and missed our mark. Three of those, all by halogens or their atoms, had a stage for which no path to a stable product was found, and the other five were off by 0.8 eV on average (about 80%). These checks, and any counts of repeated searches, are from calculations in our DFT code, another code. The quickest 26 of 28 steps that were searched afresh in both codes had the same sort of outcome, though in one a search found only a part of the path. Their r²SCAN+rVV10 barriers and other energies differed by a mean 0.018 eV (under 2%), and by at most 0.05 eV but for two reaction energies (0.13 and 0.28 eV), whose searches probably found different products. The other 2 weren't compared. RPBE has no dispersion term, so can put a state that dispersion binds, as it does a large adsorbed molecule, far too high. The methods' agreement is therefore also counted without it. A value “on a cluster” is a hybrid's on the slab, corrected to the named method on a cluster that is cut from it, and so isn't independent of that hybrid's."], "members": [{"member": "H₂O", "note": "Its own record lists a doubt.", "r²SCAN+rVV10": 1.58, "HSE06-D3(BJ)": 1.76, "rev-vdW-DF2": 1.51, "RPBE": 1.84, "ωB97M-V on a cluster": 1.75}, {"member": "none", "note": "Its own record lists a doubt.", "r²SCAN+rVV10": 1.48, "HSE06-D3(BJ)": 1.54, "rev-vdW-DF2": 1.4, "RPBE": 1.53, "ωB97M-V on a cluster": 1.54}], "agreement": {"margin": 0.03, "all methods but RPBE and ωB97M-V on a cluster": {"on_each_member's_sign": {"agree": 2, "disagree": 0}, "on_each_pair's_order": {"agree": 1, "disagree": 0}}, "all methods": {"on_each_member's_sign": {"agree": 2, "disagree": 0}, "on_each_pair's_order": {"agree": 1, "disagree": 0}}, "HSE06-D3(BJ) against r²SCAN+rVV10": {"on_each_member's_sign": {"agree": 2, "disagree": 0}, "on_each_pair's_order": {"agree": 1, "disagree": 0}, "mean_difference": 0.12, "mean_absolute_difference_as_percent_of_the_mean_size": 7.8, "mean_absolute_difference_in_changes_between_members_as_percent_of_their_mean_size": 120.0}, "rev-vdW-DF2 against r²SCAN+rVV10": {"on_each_member's_sign": {"agree": 2, "disagree": 0}, "on_each_pair's_order": {"agree": 1, "disagree": 0}, "mean_difference": -0.075, "mean_absolute_difference_as_percent_of_the_mean_size": 4.9, "mean_absolute_difference_in_changes_between_members_as_percent_of_their_mean_size": 10.0}, "RPBE against r²SCAN+rVV10": {"on_each_member's_sign": {"agree": 2, "disagree": 0}, "on_each_pair's_order": {"agree": 1, "disagree": 0}, "mean_difference": 0.155, "mean_absolute_difference_as_percent_of_the_mean_size": 10.1, "mean_absolute_difference_in_changes_between_members_as_percent_of_their_mean_size": 210.0}, "ωB97M-V on a cluster against r²SCAN+rVV10": {"on_each_member's_sign": {"agree": 2, "disagree": 0}, "on_each_pair's_order": {"agree": 1, "disagree": 0}, "mean_difference": 0.115, "mean_absolute_difference_as_percent_of_the_mean_size": 7.5, "mean_absolute_difference_in_changes_between_members_as_percent_of_their_mean_size": 110.0}}}, {"quantity": "the saddle's energy from the gas, in eV", "methods_and_checks": ["Plane-wave PAW DFT on slabs in VASP 6.6.1, with no zero-point terms. A learned potential proposed the structures, r²SCAN+rVV10 converged them, and any other method is a single point on those. Where 17 saddles from the same search were set against experiments, mostly for small molecules on silicon and metals, r²SCAN+rVV10's energy from the gas was off by 0.38 eV on average (70% of their mean size), and too low in 16. Against seven measured activation energies of eliminations from silanes, halodisilanes and germanes in the gas, r²SCAN+rVV10 with zero-point terms was off by 0.18 eV on average (8%), and missed our mark on the changes between like reactions (0.28 eV off, or about 100% of their mean size). On those molecules ωB97M-V (7%) and CCSD(T) (5%) met our marks. The highest step of one atom's removal didn't predict the measured activation energies of eight whole etches of Si and SiO₂, and missed our mark. Three of those, all by halogens or their atoms, had a stage for which no path to a stable product was found, and the other five were off by 0.8 eV on average (about 80%). These checks, and any counts of repeated searches, are from calculations in our DFT code, another code. The quickest 26 of 28 steps that were searched afresh in both codes had the same sort of outcome, though in one a search found only a part of the path. Their r²SCAN+rVV10 barriers and other energies differed by a mean 0.018 eV (under 2%), and by at most 0.05 eV but for two reaction energies (0.13 and 0.28 eV), whose searches probably found different products. The other 2 weren't compared. RPBE has no dispersion term, so can put a state that dispersion binds, as it does a large adsorbed molecule, far too high. The methods' agreement is therefore also counted without it. A value “on a cluster” is a hybrid's on the slab, corrected to the named method on a cluster that is cut from it, and so isn't independent of that hybrid's."], "members": [{"member": "H₂O", "note": "Its own record lists a doubt.", "r²SCAN+rVV10": 0.22, "HSE06-D3(BJ)": 0.5, "rev-vdW-DF2": 0.24, "RPBE": 1.27, "ωB97M-V on a cluster": 0.52}, {"member": "none", "note": "Its own record lists a doubt.", "r²SCAN+rVV10": 0.81, "HSE06-D3(BJ)": 0.92, "rev-vdW-DF2": 0.8, "RPBE": 1.33, "ωB97M-V on a cluster": 0.93}], "agreement": {"margin": 0.03, "all methods but RPBE and ωB97M-V on a cluster": {"on_each_member's_sign": {"agree": 2, "disagree": 0}, "on_each_pair's_order": {"agree": 1, "disagree": 0}}, "all methods": {"on_each_member's_sign": {"agree": 2, "disagree": 0}, "on_each_pair's_order": {"agree": 1, "disagree": 0}}, "HSE06-D3(BJ) against r²SCAN+rVV10": {"on_each_member's_sign": {"agree": 2, "disagree": 0}, "on_each_pair's_order": {"agree": 1, "disagree": 0}, "mean_difference": 0.195, "mean_absolute_difference_as_percent_of_the_mean_size": 37.9, "mean_absolute_difference_in_changes_between_members_as_percent_of_their_mean_size": 28.8}, "rev-vdW-DF2 against r²SCAN+rVV10": {"on_each_member's_sign": {"agree": 2, "disagree": 0}, "on_each_pair's_order": {"agree": 1, "disagree": 0}, "mean_difference": 0.005, "mean_absolute_difference_as_percent_of_the_mean_size": 2.9, "mean_absolute_difference_in_changes_between_members_as_percent_of_their_mean_size": 5.1}, "RPBE against r²SCAN+rVV10": {"on_each_member's_sign": {"agree": 2, "disagree": 0}, "on_each_pair's_order": {"agree": 1, "disagree": 0}, "mean_difference": 0.785, "mean_absolute_difference_as_percent_of_the_mean_size": 152.4, "mean_absolute_difference_in_changes_between_members_as_percent_of_their_mean_size": 89.8}, "ωB97M-V on a cluster against r²SCAN+rVV10": {"on_each_member's_sign": {"agree": 2, "disagree": 0}, "on_each_pair's_order": {"agree": 1, "disagree": 0}, "mean_difference": 0.21, "mean_absolute_difference_as_percent_of_the_mean_size": 40.8, "mean_absolute_difference_in_changes_between_members_as_percent_of_their_mean_size": 30.5}}}, {"quantity": "the adsorption energy, in eV", "methods_and_checks": ["Plane-wave PAW DFT on slabs in VASP 6.6.1, with no zero-point terms. A learned potential proposed the structures, r²SCAN+rVV10 converged them, and any other method is a single point on those. Where 17 saddles from the same search were set against experiments, mostly for small molecules on silicon and metals, r²SCAN+rVV10's energy from the gas was off by 0.38 eV on average (70% of their mean size), and too low in 16. Against seven measured activation energies of eliminations from silanes, halodisilanes and germanes in the gas, r²SCAN+rVV10 with zero-point terms was off by 0.18 eV on average (8%), and missed our mark on the changes between like reactions (0.28 eV off, or about 100% of their mean size). On those molecules ωB97M-V (7%) and CCSD(T) (5%) met our marks. The highest step of one atom's removal didn't predict the measured activation energies of eight whole etches of Si and SiO₂, and missed our mark. Three of those, all by halogens or their atoms, had a stage for which no path to a stable product was found, and the other five were off by 0.8 eV on average (about 80%). These checks, and any counts of repeated searches, are from calculations in our DFT code, another code. The quickest 26 of 28 steps that were searched afresh in both codes had the same sort of outcome, though in one a search found only a part of the path. Their r²SCAN+rVV10 barriers and other energies differed by a mean 0.018 eV (under 2%), and by at most 0.05 eV but for two reaction energies (0.13 and 0.28 eV), whose searches probably found different products. The other 2 weren't compared. RPBE has no dispersion term, so can put a state that dispersion binds, as it does a large adsorbed molecule, far too high. The methods' agreement is therefore also counted without it. A value “on a cluster” is a hybrid's on the slab, corrected to the named method on a cluster that is cut from it, and so isn't independent of that hybrid's."], "members": [{"member": "H₂O", "note": "Its own record lists a doubt.", "r²SCAN+rVV10": -1.35, "HSE06-D3(BJ)": -1.26, "rev-vdW-DF2": -1.28, "RPBE": -0.57, "ωB97M-V on a cluster": -1.23}, {"member": "none", "note": "Its own record lists a doubt.", "r²SCAN+rVV10": -0.66, "HSE06-D3(BJ)": -0.62, "rev-vdW-DF2": -0.61, "RPBE": -0.2, "ωB97M-V on a cluster": -0.61}], "agreement": {"margin": 0.03, "all methods but RPBE and ωB97M-V on a cluster": {"on_each_member's_sign": {"agree": 2, "disagree": 0}, "on_each_pair's_order": {"agree": 1, "disagree": 0}}, "all methods": {"on_each_member's_sign": {"agree": 2, "disagree": 0}, "on_each_pair's_order": {"agree": 1, "disagree": 0}}, "HSE06-D3(BJ) against r²SCAN+rVV10": {"on_each_member's_sign": {"agree": 2, "disagree": 0}, "on_each_pair's_order": {"agree": 1, "disagree": 0}, "mean_difference": 0.065, "mean_absolute_difference_as_percent_of_the_mean_size": 6.5, "mean_absolute_difference_in_changes_between_members_as_percent_of_their_mean_size": 7.2}, "rev-vdW-DF2 against r²SCAN+rVV10": {"on_each_member's_sign": {"agree": 2, "disagree": 0}, "on_each_pair's_order": {"agree": 1, "disagree": 0}, "mean_difference": 0.06, "mean_absolute_difference_as_percent_of_the_mean_size": 6.0, "mean_absolute_difference_in_changes_between_members_as_percent_of_their_mean_size": 2.9}, "RPBE against r²SCAN+rVV10": {"on_each_member's_sign": {"agree": 2, "disagree": 0}, "on_each_pair's_order": {"agree": 1, "disagree": 0}, "mean_difference": 0.62, "mean_absolute_difference_as_percent_of_the_mean_size": 61.7, "mean_absolute_difference_in_changes_between_members_as_percent_of_their_mean_size": 46.4}, "ωB97M-V on a cluster against r²SCAN+rVV10": {"on_each_member's_sign": {"agree": 2, "disagree": 0}, "on_each_pair's_order": {"agree": 1, "disagree": 0}, "mean_difference": 0.085, "mean_absolute_difference_as_percent_of_the_mean_size": 8.5, "mean_absolute_difference_in_changes_between_members_as_percent_of_their_mean_size": 10.1}}}, {"quantity": "the reaction energy, in eV", "methods_and_checks": ["Plane-wave PAW DFT on slabs in VASP 6.6.1, with no zero-point terms. A learned potential proposed the structures, r²SCAN+rVV10 converged them, and any other method is a single point on those. Where 17 saddles from the same search were set against experiments, mostly for small molecules on silicon and metals, r²SCAN+rVV10's energy from the gas was off by 0.38 eV on average (70% of their mean size), and too low in 16. Against seven measured activation energies of eliminations from silanes, halodisilanes and germanes in the gas, r²SCAN+rVV10 with zero-point terms was off by 0.18 eV on average (8%), and missed our mark on the changes between like reactions (0.28 eV off, or about 100% of their mean size). On those molecules ωB97M-V (7%) and CCSD(T) (5%) met our marks. The highest step of one atom's removal didn't predict the measured activation energies of eight whole etches of Si and SiO₂, and missed our mark. Three of those, all by halogens or their atoms, had a stage for which no path to a stable product was found, and the other five were off by 0.8 eV on average (about 80%). These checks, and any counts of repeated searches, are from calculations in our DFT code, another code. The quickest 26 of 28 steps that were searched afresh in both codes had the same sort of outcome, though in one a search found only a part of the path. Their r²SCAN+rVV10 barriers and other energies differed by a mean 0.018 eV (under 2%), and by at most 0.05 eV but for two reaction energies (0.13 and 0.28 eV), whose searches probably found different products. The other 2 weren't compared. RPBE has no dispersion term, so can put a state that dispersion binds, as it does a large adsorbed molecule, far too high. The methods' agreement is therefore also counted without it. A value “on a cluster” is a hybrid's on the slab, corrected to the named method on a cluster that is cut from it, and so isn't independent of that hybrid's. A relay comes back unchanged, so it can't change this energy. Any differences here only show which forms of the surface and the product each case's search found."], "members": [{"member": "H₂O", "note": "Its own record lists a doubt. It's to the lowest product found. The path's own is -0.44 eV in r²SCAN+rVV10.", "r²SCAN+rVV10": -0.55, "HSE06-D3(BJ)": -0.35, "rev-vdW-DF2": -0.43, "RPBE": 0.05}, {"member": "none", "note": "Its own record lists a doubt. It's to the lowest product found. The path's own is -0.49 eV in r²SCAN+rVV10.", "r²SCAN+rVV10": -0.55, "HSE06-D3(BJ)": -0.36, "rev-vdW-DF2": -0.43, "RPBE": 0.05}], "agreement": {"margin": 0.03, "all methods but RPBE": {"on_each_member's_sign": {"agree": 2, "disagree": 0}, "on_each_pair's_order": {"agree": 0, "disagree": 0, "too_close_to_tell": 1}}, "all methods": {"on_each_member's_sign": {"agree": 0, "disagree": 2}, "on_each_pair's_order": {"agree": 0, "disagree": 0, "too_close_to_tell": 1}}, "HSE06-D3(BJ) against r²SCAN+rVV10": {"on_each_member's_sign": {"agree": 2, "disagree": 0}, "on_each_pair's_order": {"agree": 0, "disagree": 0, "too_close_to_tell": 1}, "mean_difference": 0.195, "mean_absolute_difference_as_percent_of_the_mean_size": 35.5, "mean_absolute_difference_in_changes_between_members_as_percent_of_their_mean_size": null}, "rev-vdW-DF2 against r²SCAN+rVV10": {"on_each_member's_sign": {"agree": 2, "disagree": 0}, "on_each_pair's_order": {"agree": 0, "disagree": 0, "too_close_to_tell": 1}, "mean_difference": 0.12, "mean_absolute_difference_as_percent_of_the_mean_size": 21.8, "mean_absolute_difference_in_changes_between_members_as_percent_of_their_mean_size": null}, "RPBE against r²SCAN+rVV10": {"on_each_member's_sign": {"agree": 0, "disagree": 2}, "on_each_pair's_order": {"agree": 0, "disagree": 0, "too_close_to_tell": 1}, "mean_difference": 0.6, "mean_absolute_difference_as_percent_of_the_mean_size": 109.1, "mean_absolute_difference_in_changes_between_members_as_percent_of_their_mean_size": null}}}]}